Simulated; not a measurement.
{"formula": "La3Ni2Ir7", "space_group": "R-3m", "property": "electric field gradients and quadrupole couplings", "method": {"name": "r²SCAN", "program": "our DFT code", "known_error": "These runs use's own PAW data, which differ from the ground state's."}, "notes": ["The gradients are for atoms at rest. Vzz is the tensor's principal value of largest size. A coupling is the size of eQVzz/h, for the isotope's tabulated quadrupole moment Q (Stone, IAEA, INDC(NDS)-0833, 2021). A site's number counts its element's sites in the structure's order.", "Spin–orbit coupling is left out, which can move the gradients at and beside Ir. In our tests it moved some heavy elements' by next to nothing, and Bi's in Bi₂Se₃ by over half."], "caution": "Some of these results are doubtful; see the notes after them.", "values": {"sites": {"La1": {"Vzz_1e21_V_per_m2": 10.8, "asymmetry": 0.0, "isotope": "139La", "quadrupole_coupling_size_MHz": 53.7, "highest_NQR_line_MHz": 11.5}, "La2": {"Vzz_1e21_V_per_m2": -0.9, "asymmetry": 0.0, "isotope": "139La", "quadrupole_coupling_size_MHz": 4.46, "highest_NQR_line_MHz": 0.957}, "Ni": {"Vzz_1e21_V_per_m2": -0.48, "asymmetry": 0.0, "isotope": "61Ni", "quadrupole_coupling_size_MHz": 1.88, "highest_NQR_line_MHz": 0.939}, "Ir1": {"Vzz_1e21_V_per_m2": -20.1, "asymmetry": 0.0, "Vzz_axis": "along c", "isotope": "191Ir", "quadrupole_coupling_size_MHz": 396, "highest_NQR_line_MHz": 198}, "Ir2": {"Vzz_1e21_V_per_m2": -23.9, "asymmetry": 0.15, "Vzz_axis": "at 40° to its shortest bond (to Ni)", "isotope": "191Ir", "quadrupole_coupling_size_MHz": 471, "highest_NQR_line_MHz": 237}}}, "structure": {"cell": {"a": 5.349, "c": 25.681}, "sites": [["La", "3a", 0, 0, 0], ["La", "6c", 0, 0, 0.14], ["Ni", "6c", 0, 0, 0.333], ["Ir", "3b", 0, 0, 0.5], ["Ir", "18h", 0.1664, 0.8336, 0.2554]], "relaxed_in": "r²SCAN", "starting_structure": "a calculated one from the Alexandria database"}, "ground_state": {"method": "r²SCAN", "program": "our DFT code", "energy_above_hull_meV_per_atom": 4, "magnetic_order": "none"}, "notes_on_the_results": {"notes": ["By Löwdin's projections in our DFT code, Ir1's d orbitals hold 7.98 electrons, and dxy + dx²−y² − (dxz + dyz)/2 − dz² is +0.30, with z along the axis of Vzz; Ir2's d orbitals hold 7.97 electrons, and dxy + dx²−y² − (dxz + dyz)/2 − dz² is +0.24, with z along the axis of Vzz. These counts move charge from anions to cations, so they compare only between sites with like neighbours, and to about 0.03 electron. A positive imbalance makes Vzz more positive, but uneven p orbitals, which aren't counted, often outweigh it.", "The gradient at Ir1 and Ir2 is less sure than the known error says.", "The gradient at Ni is less sure than the known error says. In our repeats of gradients over 0.3 × 10²¹ V/m² that passed our other checks, our DFT code's and VASP's sizes differed by over a quarter at 17 of 48 sites of Ni, against 4% of the sites of most other elements.", "At La1, La2 and Ni, a coarser mesh of k-points may change the gradient by up to a quarter, or by 0.04 × 10²¹ V/m² where it is small."]}, "run_times": {"this_property": ["Our DFT code, r²SCAN single point with electric field gradients (12 atoms, 864 k-points): 2.6 min on 4 vCPUs (Intel Xeon).", "Our DFT code, r²SCAN single point with electric field gradients on a coarser k-mesh as a check (12 atoms, 500 k-points): 43 s on 4 vCPUs (Intel Xeon).", "Our DFT code, r²SCAN single point (12 atoms, 500 k-points): 35 s on 4 vCPUs (AMD EPYC).", "Together these used 16 vCPU-minutes."]}}